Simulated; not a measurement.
{"formula": "Mg3MnTa3N8", "space_group": "R-3m", "property": "plasma frequency and Fermi velocity", "method": {"name": "r²SCAN", "program": "The DFT code and BoltzTraP2 26.3.1", "known_error": "In our tests on 28 metals, its plasma frequencies missed the measured ones by 13% in the median and were mostly too high, most of all in the magnets Fe and FeSn, at 1.7 and 2.6 times the measured."}, "notes": ["BoltzTraP2 interpolated the bands from 98 irreducible k-points. The sums over the Fermi surface are at 300 K, without spin–orbit coupling. The plasma frequency is Drude's, unscreened. All electrons are taken to have one mean free path λ, which isn't calculated. Correlations that make electrons heavier are left out.", "These are the figures of the magnetic order that is given, and can change much with that order.", "The remaining notes are on the crystal's structure and ground state.", "r²SCAN can give a metal moments that are too large, or that the real one lacks, and can choose the wrong order."], "caution": "The crystal's structure or ground state is in some doubt; see the notes after the results.", "structure": {"cell": {"a": 6.054, "c": 15.209}, "sites": [["Mg", "9d", 0.5, 0, 0.5], ["Mn", "3a", 0, 0, 0], ["Ta", "9e", 0.5, 0, 0], ["N", "6c", 0, 0, 0.253], ["N", "18h", 0.1613, 0.8387, 0.074]], "relaxed_in": "r²SCAN", "starting_structure": "a calculated one from the Alexandria database"}, "values": {"plasma_frequency_eV": 2.74, "rms_fermi_velocity_1e5_m_per_s": 4.44, "resistivity_times_mean_free_path_1e-16_ohm_m2": 30.2, "lowest_plasma_frequency_eV": 1.68, "highest_plasma_frequency_eV": 3.14, "resistivity_times_mean_free_path_along_best_axis_1e-16_ohm_m2": 23.4, "resistivity_times_mean_free_path_along_worst_axis_1e-16_ohm_m2": 73.2}, "ground_state": {"method": "r²SCAN", "program": "dft", "energy_above_hull_meV_per_atom": 83, "magnetic_order": "antiferromagnetic"}, "notes_on_the_results": {"notes": ["The plasma frequency is 3.14 eV in the ab plane and 1.68 along c, with a root mean square of 2.74. On their own k-mesh, these sums have 0.16 states per eV and atom at the Fermi level.", "The resistivity times λ is 23.4 × 10⁻¹⁶ Ω m² in the ab plane and 73.2 along c, with a harmonic mean of 30.2.", "The remaining notes are on the crystal's structure and ground state.", "The ground state's Fermi level lies about 0.8 eV above a gap of about 0.7 eV, with 2 electrons between them for every 30 atoms.", "Without a U, r²SCAN may turn an insulating nitride with moments into a metal: in our tests HSE06 opened a gap of over 0.3 eV in 12 of 40 such metals."]}, "run_times": {"this_property": ["r²SCAN single point with band energies, 3 runs (30 atoms, 256 k-points, spin-polarised): from 16 s (bands at 35 k-points) to 4.3 min (bands at 320 k-points) on 16 vCPUs, summing to 5.0 min.", "BoltzTraP2, band interpolation and Boltzmann transport, 2 runs (30 atoms, 12 bands): 3 s (35 irreducible k-points) and 3 s (98 irreducible k-points) on 4 vCPUs (AMD EPYC).", "Together these used 81 vCPU-minutes."]}}